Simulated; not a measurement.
{"formula": "ZnGa2O4", "space_group": "Fd-3m", "property": "spin–orbit splittings at the band edges", "method": {"name": "r²SCAN with spin–orbit coupling", "program": "dft", "known_error": "In our tests on 11 semiconductors with no atom heavier than tellurium, r²SCAN's split-off energies were typically 5% under the measured ones (in Carrier and Wei, arXiv:cond-mat/0403409), while its gaps are usually too narrow, and its spin splittings have had only one test against measurement (Sakano et al., arXiv:1205.3005)."}, "notes": ["The bands, and so the gap, were made self-consistent with spin–orbit coupling, with no atom moved.", "The crystal has an inversion, which with time reversal keeps every level twofold, so no band's spins are split.", "Coordinates of k are in the reciprocal axes of the conventional cell.", "The remaining notes are on the crystal's structure and ground state.", "The gap in r²SCAN is typically 20 to 30% too narrow, by our tests."], "caution": "The crystal's structure or ground state is in some doubt; see the notes after the results.", "values": {"r²SCAN_gap_without_the_coupling_eV": 3.24, "r²SCAN_gap_with_the_coupling_eV": 3.23, "valence_top_at": "near k = (0.54, 0.54, 0)", "conduction_bottom_at": "Γ", "valence_spin_splitting_meV": 0, "valence_spin_splitting_coefficient_α_eV_Å": 0, "conduction_spin_splitting_meV": 0, "conduction_spin_splitting_coefficient_α_eV_Å": 0}, "structure": {"origin_choice": 2, "cell": {"a": 8.328}, "sites": [["Zn", "8a", 0.125, 0.125, 0.125], ["Ga", "16d", 0.5, 0.5, 0.5], ["O", "32e", 0.2616, 0.2616, 0.2616]], "relaxed_in": "r²SCAN", "starting_structure": "a calculated one from the Materials Project"}, "ground_state": {"method": "r²SCAN", "program": "dft", "energy_above_hull_meV_per_atom": 0, "magnetic_order": "none"}, "notes_on_the_results": {"notes": ["Without the coupling, neither edge is a threefold level that lies clear of the other bands, so no split-off energy is given.", "The remaining notes are on the crystal's structure and ground state.", "Learned potentials relaxed some other structures of this formula and put them higher, and DFT didn't calculate them, so one may still be lower.", "It is where weak absorption begins in thick crystals. A later study by ellipsometry puts the direct gap at 5.27 eV, which is 15% higher. That study suggests that defects cause the weak absorption (Hilfiker et al., Applied Physics Letters, 2021), though the tail of the broad absorption edge could too."]}, "run_times": {"this_property": ["r²SCAN+SOC single point with band energies (14 atoms, 4×4×4 k-mesh, with a search for the band edges): 41 s on 16 vCPUs (Intel Xeon)."]}}